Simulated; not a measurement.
{"formula": "YAl3N4", "space_group": "Cm", "property": "a dopant's or impurity's charge states, levels and formation energy", "of": {"defect": "Re on Al's site", "site": ["Al", "2a", 0.2359, 0, 0.8852]}, "series": ["Guests on Al's site in YAl3N4 (Cm)", "Re on Al's site in different crystals"], "results": {"r²SCAN": {"method": {"name": "r²SCAN supercell at one k-point, searched from several starting structures in PBEsol, corrected for its size, and set against HSE06's band edges, with the energies of the states that are stable or nearly so from a larger supercell of 144 atoms", "program": "VASP 6.6.1 for the supercells and the alignment of the band edges, and our DFT code for the host's permittivities, gap in HSE06 and competing phases, with our own scripts for the search, the relaxations and the size correction", "known_error": "As it's run here, against 33 measured levels of 4d and 5d metals on a site (21 in Si or Ge), this method was 0.18 eV off on average, or 14% of the gap (35% at worst), and mostly too high, where guessing mid-gap is 26% off. Any that it didn't find in the gap (5) count as at its edge. That passed our mark. The tests of the method as it's run here weren't blind: the calculation, and our rules for which values count, were refined after results on those cases had been seen, though nothing was fitted to them. Formation energies were checked only for 8 interstitial 3d metals in Si, and were 0.43 eV (16%) from measured ones on average, and mostly too low.", "formation_energies": "They are VASP's, all lowered by 0.27 eV, which is our DFT code's difference from it on single points at a charge of +2, each with its own elements. That is because VASP's PAW files here are lighter. At a charge of +4 the shifted energy still lies about 0.21 eV above our DFT code's."}, "values": {"host_band_gap_in_HSE06_eV": 3.71, "stable_charges": [4, 3, 2, 1, 0, -1, -2], "transition_levels": [{"charges": "+4/+3", "above_valence_band_eV": 0.79, "below_conduction_band_eV": 2.92}, {"charges": "+3/+2", "above_valence_band_eV": 1.15, "below_conduction_band_eV": 2.56}, {"charges": "+2/+1", "above_valence_band_eV": 2.21, "below_conduction_band_eV": 1.5}, {"charges": "+1/0", "above_valence_band_eV": 2.42, "below_conduction_band_eV": 1.29}, {"charges": "0/-1", "above_valence_band_eV": 2.85, "below_conduction_band_eV": 0.86}, {"charges": "-1/-2", "above_valence_band_eV": 3.52, "below_conduction_band_eV": 0.19}], "formation_energy_with_fermi_level_at_valence_band_top_eV": {"+4": -3.46, "+3": -2.68, "+2": -1.53, "+1": 0.68, "0": 3.1, "-1": 5.95, "-2": 9.48}, "formation_energy_with_fermi_level_in_mid_gap_eV": 2.18, "growth_for_these_energies": {"favours_the_defect": "most", "chemical_potentials_from_elements_at_0_K_eV": {"Re": 0.0, "Al": -2.23}, "in_equilibrium_with": ["the phases into which the crystal would decompose, in its place", "N₂ gas at 1000 K and 1 bar", "elemental Re", "solid AlN from the Materials Project"]}, "unpaired_electrons": {"+4": 0, "+3": 1, "+2": 2, "+1": 1, "0": 2, "-1": 1, "-2": 0}, "capture_of_a_carrier": {"charge_before": 1, "captures": "hole", "zero_phonon_line_eV": 2.21, "relaxation_energy_eV": 1.01, "mean_phonon_energy_meV": null, "huang_rhys_factor": null, "classical_barrier_to_nonradiative_capture_eV": null, "emission_peak_if_radiative_eV": 1.19, "emission_width_at_300_K_eV": null}}, "bader_charges": {"method": "Bader's partition of r²SCAN's density in our DFT code, on VASP's structures and spins, in units of e. They are usually much smaller than formal charges.", "by_the_cell's_charge": {"+4": {"guest": 2.28, "atom_that_it_replaces": 2.47, "nearest_neighbours": [{"element": "N", "count": 4, "mean_charge": -1.65, "in_the_perfect_crystal": -2.39}]}, "+3": {"guest": 2.03, "atom_that_it_replaces": 2.47, "nearest_neighbours": [{"element": "N", "count": 4, "mean_charge": -1.75, "in_the_perfect_crystal": -2.39}]}, "+2": {"guest": 1.78, "atom_that_it_replaces": 2.47, "nearest_neighbours": [{"element": "N", "count": 4, "mean_charge": -1.85, "in_the_perfect_crystal": -2.39}]}, "+1": {"guest": 1.48, "atom_that_it_replaces": 2.47, "nearest_neighbours": [{"element": "N", "count": 4, "mean_charge": -1.95, "in_the_perfect_crystal": -2.39}]}, "0": {"guest": 1.06, "atom_that_it_replaces": 2.47, "nearest_neighbours": [{"element": "N", "count": 3, "mean_charge": -1.95, "in_the_perfect_crystal": -2.39}]}, "−1": {"guest": 0.69, "atom_that_it_replaces": 2.47, "nearest_neighbours": [{"element": "N", "count": 3, "mean_charge": -2.03, "in_the_perfect_crystal": -2.39}]}, "−2": {"guest": 0.31, "atom_that_it_replaces": 2.47, "nearest_neighbours": [{"element": "N", "count": 3, "mean_charge": -2.1, "in_the_perfect_crystal": -2.39}]}}}, "second_code": {"method": "Our DFT code repeated the stable states in r²SCAN as single points on VASP's structures and spins, with its own PAW files and its own energies of the elements. It then searched each for a lower electronic state, with the spin free and the atoms held. The structures, the band edges, any change in a larger supercell and any hydrogen-like estimate are taken from the first calculation, so those aren't checked.", "levels_above_valence_band": {"(+4/+3)": {"VASP_eV": 0.79, "dft_eV": 0.9, "difference_as_percent_of_the_gap": 3.1}, "(+3/+2)": {"VASP_eV": 1.15, "dft_eV": 1.25, "difference_as_percent_of_the_gap": 2.6}, "(+2/+1)": {"VASP_eV": 2.21, "dft_eV": 2.28, "difference_as_percent_of_the_gap": 1.9}, "(+1/0)": {"VASP_eV": 2.42, "dft_eV": 2.45, "difference_as_percent_of_the_gap": 0.6}, "(0/−1)": {"VASP_eV": 2.85, "dft_eV": 2.89, "difference_as_percent_of_the_gap": 1.2}, "(−1/−2)": {"VASP_eV": 3.52, "dft_eV": 3.54, "difference_as_percent_of_the_gap": 0.5}}, "formation_energy_from_the_elements_in_mid_gap": {"VASP_eV": 4.68, "dft_eV": 4.41, "difference_as_percent": -5.8}, "search_by_charge": {"+4": "It found no state more than 0.05 eV lower.", "+3": "It found no state more than 0.05 eV lower.", "+2": "It found no state more than 0.05 eV lower.", "+1": "It found no state more than 0.05 eV lower.", "0": "It found no state more than 0.05 eV lower.", "−1": "It found no state more than 0.05 eV lower.", "−2": "It found no state more than 0.05 eV lower."}}, "g0w0": {"method": "Our DFT code ran G₀W₀ from r²SCAN, without spin–orbit coupling, on the host's own cell, with a k-mesh of 4×3×4, and on the defect's closed shells, with the supercell's 72 sites and one k-point. A closed shell's quasiparticle gives the level with the atoms held, and our own code corrects that for the cell's size, taking its charge as a point. VASP's energy of the relaxation that follows is added where an electron leaves, and subtracted where one arrives. A level that takes several electrons at once is the mean of its steps. These levels weren't converged in the cell's size or checked against measurements, and a d or f level can depend strongly on the functional from which G₀W₀ starts.", "host's_gap_eV": 4.09, "levels": {"(+4/+3)": {"r²SCAN's_level_as_percent_of_HSE06's_gap": 21, "G₀W₀'s_level_above_its_valence_band_eV": 0.73, "as_percent_of_its_gap": 18, "steps": [{"from_charge": 4, "to_charge": 3, "G₀W₀'s_level_with_the_atoms_held_eV": 1.29, "r²SCAN's_relaxation_energy_eV": 0.63, "change_in_a_larger_supercell_eV": 0.07}]}, "(−1/−2)": {"r²SCAN's_level_as_percent_of_HSE06's_gap": 95, "G₀W₀'s_level_above_its_valence_band_eV": 3.63, "as_percent_of_its_gap": 89, "steps": [{"from_charge": -2, "to_charge": -1, "G₀W₀'s_level_with_the_atoms_held_eV": 2.92, "r²SCAN's_relaxation_energy_eV": 0.63, "change_in_a_larger_supercell_eV": 0.08}]}}}}, "HSE06": {"method": {"name": "HSE06 supercell at one k-point, with the atoms relaxed from where r²SCAN left them after a search in PBEsol, and corrected for its size, with r²SCAN's changes of energy in a larger supercell of 144 atoms", "program": "Our DFT code, after the semilocal runs in VASP 6.6.1, with our own scripts for the search, the relaxations and the size correction", "known_error": "As it's run here, against 33 measured levels of 4d and 5d metals on a site (21 in Si or Ge), this method was 0.12 eV off on average, or 10% of the gap (32% at worst), and mostly too high, where guessing mid-gap is 26% off. Any that it didn't find in the gap (6) count as at its edge. That passed our mark. The tests of the method as it's run here weren't blind: the calculation, and our rules for which values count, were refined after results on those cases had been seen, though nothing was fitted to them."}, "values": {"host_band_gap_eV": 3.73, "stable_charges": [4, 3, 2, 1, 0, -1, -2], "transition_levels": [{"charges": "+4/+3", "above_valence_band_eV": 0.72, "below_conduction_band_eV": 3.01}, {"charges": "+3/+2", "above_valence_band_eV": 1.12, "below_conduction_band_eV": 2.61}, {"charges": "+2/+1", "above_valence_band_eV": 2.23, "below_conduction_band_eV": 1.5}, {"charges": "+1/0", "above_valence_band_eV": 2.4, "below_conduction_band_eV": 1.33}, {"charges": "0/-1", "above_valence_band_eV": 2.78, "below_conduction_band_eV": 0.95}, {"charges": "-1/-2", "above_valence_band_eV": 3.56, "below_conduction_band_eV": 0.17}], "capture_of_a_carrier": {"charge_before": 1, "captures": "hole", "zero_phonon_line_eV": 2.23, "relaxation_energy_eV": 1.13, "mean_phonon_energy_meV": null, "huang_rhys_factor": null, "classical_barrier_to_nonradiative_capture_eV": null, "emission_peak_if_radiative_eV": 1.1, "emission_width_at_300_K_eV": null}}}, "DD-RSH-CAM": {"method": {"name": "DD-RSH-CAM supercell at one k-point, with the atoms relaxed from where r²SCAN left them after a search in PBEsol, and corrected for its size, with r²SCAN's changes of energy in a larger supercell of 144 atoms", "program": "Our DFT code, after the semilocal runs in VASP 6.6.1, with our own scripts for the search, the relaxations and the size correction", "known_error": "As it's run here, against 31 measured levels of 4d and 5d metals on a site (21 in Si or Ge), this method was 0.17 eV off on average, or 13% of the gap (32% at worst), and mostly too high, where guessing mid-gap is 25% off. Any that it didn't find in the gap (6) count as at its edge. That passed our mark. It gave no value for 2 more. The tests of the method as it's run here weren't blind: the calculation, and our rules for which values count, were refined after results on those cases had been seen, though nothing was fitted to them."}, "values": {"host_band_gap_eV": 4.26, "stable_charges": [4, 3, 2, 0, -1, -2], "further_charges_may_be_stable": true, "transition_levels": [{"charges": "+4/+3", "above_valence_band_eV": 1.05, "below_conduction_band_eV": 3.21}, {"charges": "+3/+2", "above_valence_band_eV": 1.48, "below_conduction_band_eV": 2.78}, {"charges": "+2/0", "above_valence_band_eV": 2.78, "below_conduction_band_eV": 1.48}, {"charges": "0/-1", "above_valence_band_eV": 3.28, "below_conduction_band_eV": 0.98}, {"charges": "-1/-2", "above_valence_band_eV": 4.1, "below_conduction_band_eV": 0.16}]}}}, "formation_energy_from_the_elements_in_mid_gap": {"about": "The guest comes from its element at 0 K, and any atom that it replaces returns to its own, so no compound limits their chemical potentials. The Fermi level is in the middle of HSE06's gap, and each method has its own lowest charge there. The elements have r²SCAN's structures and magnetic orders in each method, but for weak moments and moves worth under 0.05 eV, and any change that r²SCAN found in a larger supercell is added in each. Unless it's noted otherwise, the r²SCAN and rev-vdW-DF2 values are VASP's, shifted by our DFT code's difference from it on single points in r²SCAN. The HSE06 value comes from the same code and supercells as its levels, with no dispersion forces. The rev-vdW-DF2 value comes from single points in VASP on r²SCAN's structures and spins, at each charge within 0.5 eV of the lowest in r²SCAN. HSE06's and rev-vdW-DF2's formation energies haven't been checked against measurements. HSE06's value rests on elemental Re, and a hybrid is poorly suited to a metal with partly filled d bands. The shift of VASP's values is 0.27 eV downwards.", "r²SCAN": {"program": "VASP, shifted towards our DFT code", "charge": 2, "energy_eV": 4.41}, "HSE06": {"program": "our DFT code", "charge": 2, "energy_eV": 4.47, "by_charge_with_fermi_level_at_valence_band_top_eV": {"+4": -1.11, "+3": -0.39, "+2": 0.74, "+1": 2.96, "0": 5.36, "−1": 8.14, "−2": 11.7}}, "rev-vdW-DF2": {"program": "VASP, shifted towards our DFT code", "charge": 2, "energy_eV": 4.78}, "agreement": {"on_the_sign": "they agree", "spread_eV": 0.37, "spread_as_percent_of_the_mean_size": 8}}, "explaining_quantities": {"about": "These are for the first supercell, and the charges that came out stable, except those whose energy is only an estimate. Each functional relaxes from the last one's structure, and stops once it's predicted to gain under 8 meV more (16 in r²SCAN, after its first step), so distances may be a few hundredths of an Å off its own minimum, or still the last one's. One k-point can split bonds that should be equal, by as much as 6% for a soft centre in a narrow gap, and so a splitting of that size doesn't show a real distortion. A guest's move off its site may be false too. Orbitals are Kohn–Sham ones at the supercell's one k-point, which misses the band edges, and count from that functional's own valence-band top with no correction for the cell's charge, so they aren't transition levels. The nearest atoms needn't all be bonded.", "host_band_edges_on_r²SCAN's_structure_with_the_mean_potentials_aligned": {"r²SCAN": {"valence_band_top_eV": 0.0, "conduction_band_bottom_eV": 2.99}, "HSE06": {"valence_band_top_eV": -0.67, "conduction_band_bottom_eV": 3.04}}, "host_static_permittivity_in_r²SCAN_principal_values": [9.7, 9.8, 11.6], "r²SCAN": {"moments_and_shares": "within VASP's atomic spheres", "nearest_atoms_of_the_replaced_atom_Å": {"N": [1.91, 1.93, 1.93, 2.06]}, "by_charge": {"+4": {"nearest_atoms_Å": {"N": [1.81, 1.84, 1.84, 1.87]}, "guest_off_its_site_Å": 0.08, "largest_move_of_a_host_atom_Å": 0.88, "the_cell's_moment_μB": 0, "highest_filled_orbital": {"eV": -0.2, "percent_on_the_guest": 1}, "lowest_empty_orbital": {"eV": 1.44, "percent_on_the_guest": 56}}, "+3": {"nearest_atoms_Å": {"N": [1.83, 1.86, 1.95, 1.95]}, "guest_off_its_site_Å": 0.08, "largest_move_of_a_host_atom_Å": 0.89, "the_cell's_moment_μB": 1, "moment_on_the_guest_μB": 0.61, "highest_filled_orbital": {"eV": 0.95, "percent_on_the_guest": 51}, "lowest_empty_orbital": {"eV": 1.53, "percent_on_the_guest": 55}}, "+2": {"nearest_atoms_Å": {"N": [1.85, 1.97, 1.97, 2.01]}, "guest_off_its_site_Å": 0.1, "largest_move_of_a_host_atom_Å": 0.9, "the_cell's_moment_μB": 2, "moment_on_the_guest_μB": 1.24, "highest_filled_orbital": {"eV": 1.08, "percent_on_the_guest": 55}, "lowest_empty_orbital": {"percent_on_the_guest": 54}}, "+1": {"nearest_atoms_Å": {"N": [1.95, 2.0, 2.0, 2.09]}, "guest_off_its_site_Å": 0.21, "largest_move_of_a_host_atom_Å": 0.19, "the_cell's_moment_μB": 1, "moment_on_the_guest_μB": 0.75, "highest_filled_orbital": {"eV": 1.35, "percent_on_the_guest": 53}, "lowest_empty_orbital": {"eV": 2.39, "percent_on_the_guest": 57}}, "0": {"nearest_atoms_Å": {"N": [1.95, 1.95, 1.95]}, "guest_off_its_site_Å": 0.53, "largest_move_of_a_host_atom_Å": 0.85, "the_cell's_moment_μB": 2, "highest_filled_orbital": {"eV": 0.97, "percent_on_the_guest": 53}, "lowest_empty_orbital": {"eV": 2.33, "percent_on_the_guest": 60}}, "-1": {"nearest_atoms_Å": {"N": [1.96, 1.99, 2.06], "Al": [2.86]}, "guest_off_its_site_Å": 0.64, "largest_move_of_a_host_atom_Å": 0.85, "the_cell's_moment_μB": 1, "moment_on_the_guest_μB": 0.69, "highest_filled_orbital": {"eV": 1.71, "percent_on_the_guest": 62}, "lowest_empty_orbital": {"eV": 2.56, "percent_on_the_guest": 63}}, "-2": {"nearest_atoms_Å": {"N": [2.02, 2.02, 2.03], "Al": [2.71]}, "guest_off_its_site_Å": 0.69, "largest_move_of_a_host_atom_Å": 0.84, "the_cell's_moment_μB": 0, "highest_filled_orbital": {"eV": 1.98, "percent_on_the_guest": 64}, "lowest_empty_orbital": {"eV": 3.11, "percent_on_the_guest": 57}}}}, "HSE06": {"moments_and_shares": "Hirshfeld's and Voronoi's, in our DFT code", "nearest_atoms_of_the_replaced_atom_Å": {"N": [1.91, 1.93, 1.93, 2.07]}, "by_charge": {"+4": {"nearest_atoms_Å": {"N": [1.79, 1.82, 1.82, 1.85]}, "guest_off_its_site_Å": 0.1, "largest_move_of_a_host_atom_Å": 0.89, "the_cell's_moment_μB": 0, "highest_filled_orbital": {"eV": -0.2, "percent_on_the_guest": 0}, "lowest_empty_orbital": {"eV": 2.51, "percent_on_the_guest": 42}}, "+3": {"nearest_atoms_Å": {"N": [1.81, 1.84, 1.92, 1.93]}, "guest_off_its_site_Å": 0.08, "largest_move_of_a_host_atom_Å": 0.9, "the_cell's_moment_μB": 1, "moment_on_the_guest_μB": 0.6, "highest_filled_orbital": {"eV": 1.08, "percent_on_the_guest": 39}, "lowest_empty_orbital": {"eV": 2.64, "percent_on_the_guest": 41}}, "+2": {"nearest_atoms_Å": {"N": [1.83, 1.95, 1.95, 1.99]}, "guest_off_its_site_Å": 0.1, "largest_move_of_a_host_atom_Å": 0.9, "the_cell's_moment_μB": 2, "moment_on_the_guest_μB": 1.19, "highest_filled_orbital": {"eV": 1.28, "percent_on_the_guest": 37}, "lowest_empty_orbital": {"eV": 3.31, "percent_on_the_guest": 39}}, "+1": {"nearest_atoms_Å": {"N": [1.93, 1.97, 1.98, 2.06]}, "guest_off_its_site_Å": 0.21, "largest_move_of_a_host_atom_Å": 0.19, "the_cell's_moment_μB": 1, "moment_on_the_guest_μB": 0.68, "highest_filled_orbital": {"eV": 1.55, "percent_on_the_guest": 42}, "lowest_empty_orbital": {"eV": 3.41, "percent_on_the_guest": 39}}, "0": {"nearest_atoms_Å": {"N": [1.92, 1.93, 1.93], "Y": [3.02]}, "guest_off_its_site_Å": 0.54, "largest_move_of_a_host_atom_Å": 0.86, "the_cell's_moment_μB": 2, "moment_on_the_guest_μB": 1.33, "highest_filled_orbital": {"eV": 1.11, "percent_on_the_guest": 43}, "lowest_empty_orbital": {"eV": 3.39, "percent_on_the_guest": 44}}, "-1": {"nearest_atoms_Å": {"N": [1.92, 1.99, 2.04], "Al": [2.9]}, "guest_off_its_site_Å": 0.63, "largest_move_of_a_host_atom_Å": 0.86, "the_cell's_moment_μB": 1, "moment_on_the_guest_μB": 0.7, "highest_filled_orbital": {"eV": 1.9, "percent_on_the_guest": 49}, "lowest_empty_orbital": {"eV": 3.66, "percent_on_the_guest": 42}}, "-2": {"nearest_atoms_Å": {"N": [2.02, 2.02, 2.02], "Al": [2.7]}, "guest_off_its_site_Å": 0.69, "largest_move_of_a_host_atom_Å": 0.83, "the_cell's_moment_μB": 0, "highest_filled_orbital": {"eV": 2.17, "percent_on_the_guest": 48}, "lowest_empty_orbital": {"eV": 4.11, "percent_on_the_guest": 32}}}}, "DD-RSH-CAM": {"moments_and_shares": "Hirshfeld's and Voronoi's, in our DFT code", "nearest_atoms_of_the_replaced_atom_Å": {"N": [1.91, 1.93, 1.93, 2.07]}, "by_charge": {"+4": {"nearest_atoms_Å": {"N": [1.78, 1.81, 1.81, 1.84]}, "guest_off_its_site_Å": 0.11, "largest_move_of_a_host_atom_Å": 0.91, "the_cell's_moment_μB": 0, "highest_filled_orbital": {"eV": -0.21, "percent_on_the_guest": 0}, "lowest_empty_orbital": {"eV": 3.3, "percent_on_the_guest": 41}}, "+3": {"nearest_atoms_Å": {"N": [1.8, 1.85, 1.91, 1.91]}, "guest_off_its_site_Å": 0.08, "largest_move_of_a_host_atom_Å": 0.92, "the_cell's_moment_μB": 1, "moment_on_the_guest_μB": 0.64, "highest_filled_orbital": {"eV": 1.0, "percent_on_the_guest": 38}, "lowest_empty_orbital": {"eV": 3.39, "percent_on_the_guest": 41}}, "+2": {"nearest_atoms_Å": {"N": [1.83, 1.95, 1.95, 1.97]}, "guest_off_its_site_Å": 0.09, "largest_move_of_a_host_atom_Å": 0.91, "the_cell's_moment_μB": 2, "moment_on_the_guest_μB": 1.26, "highest_filled_orbital": {"eV": 1.26, "percent_on_the_guest": 36}, "lowest_empty_orbital": {"eV": 4.2, "percent_on_the_guest": 37}}, "0": {"nearest_atoms_Å": {"N": [1.92, 1.92, 1.93], "Y": [3.02]}, "guest_off_its_site_Å": 0.54, "largest_move_of_a_host_atom_Å": 0.86, "the_cell's_moment_μB": 2, "moment_on_the_guest_μB": 1.39, "highest_filled_orbital": {"eV": 1.0, "percent_on_the_guest": 42}, "lowest_empty_orbital": {"eV": 4.23, "percent_on_the_guest": 43}}, "-1": {"nearest_atoms_Å": {"N": [1.91, 2.01, 2.04], "Al": [2.93]}, "guest_off_its_site_Å": 0.62, "largest_move_of_a_host_atom_Å": 0.88, "the_cell's_moment_μB": 1, "moment_on_the_guest_μB": 0.74, "highest_filled_orbital": {"eV": 1.97, "percent_on_the_guest": 50}, "lowest_empty_orbital": {"eV": 4.52, "percent_on_the_guest": 38}}, "-2": {"nearest_atoms_Å": {"N": [2.02, 2.03, 2.03], "Al": [2.71]}, "guest_off_its_site_Å": 0.69, "largest_move_of_a_host_atom_Å": 0.84, "the_cell's_moment_μB": 0, "highest_filled_orbital": {"eV": 2.29, "percent_on_the_guest": 50}, "lowest_empty_orbital": {"eV": 4.89, "percent_on_the_guest": 30}}}}}, "structure": {"host": {"relaxed_in": "r²SCAN", "relaxed_by": "our DFT code", "cell": {"a": 11.845, "b": 3.271, "c": 5.736, "beta": 118.34}, "sites": [["Y", "2a", 0, 0, 0], ["Al", "2a", 0.2359, 0, 0.8852], ["Al", "2a", 0.4979, 0, 0.4855], ["Al", "2a", 0.7508, 0, 0.414], ["N", "2a", 0.053, 0, 0.6809], ["N", "2a", 0.3036, 0, 0.2896], ["N", "2a", 0.5731, 0, 0.2669], ["N", "2a", 0.7878, 0, 0.784]], "starting_structure": "an ordered model of a disordered alloy, made by putting other elements into a structure from the Materials Project or the Crystallography Open Database and relaxing it with the learned potential PET-OMat"}, "defect_in_r²SCAN": {"supercell_vectors_Å": [[0.0, -9.812, 0.0], [9.133, 0.0, 5.029], [-8.634, -4.906, 5.067]], "the_16_nearest_atoms_from_the_guest_by_charge_Å": {"+4": [["N", -0.56, 0.0, 1.73], ["N", 0.85, -1.55, -0.51], ["N", 0.84, 1.56, -0.5], ["N", -1.52, 0.0, -1.1], ["Y", -3.1, 0.0, 0.58], ["Al", -1.66, -1.76, -2.09], ["Al", -1.65, 1.77, -2.09], ["Y", 2.88, -1.65, 0.59], ["Y", 2.88, 1.66, 0.59], ["Al", 0.02, -3.38, 0.08], ["Al", 0.02, 3.39, 0.08], ["Al", 1.6, -1.62, -2.52], ["Al", 1.6, 1.63, -2.52], ["Al", -1.3, -1.74, 2.67], ["Al", -1.3, 1.75, 2.67], ["N", -0.14, -1.65, -3.11]], "+3": [["N", -0.58, 0.05, 1.73], ["N", 0.82, -1.56, -0.59], ["N", -1.55, 0.08, -1.17], ["N", 0.81, 1.68, -0.59], ["Y", -3.13, 0.05, 0.5], ["Al", -1.7, -1.68, -2.13], ["Al", -1.68, 1.79, -2.14], ["Y", 2.79, 1.67, 0.53], ["Y", 2.84, -1.61, 0.53], ["Al", -0.02, -3.34, 0.01], ["Al", 1.53, -1.58, -2.56], ["Al", -1.34, -1.68, 2.61], ["Al", -0.03, 3.39, -0.02], ["Al", 1.51, 1.69, -2.52], ["Al", -1.35, 1.77, 2.6], ["N", -0.19, -1.6, -3.18]], "+2": [["N", -0.59, 0.0, 1.75], ["N", 0.79, -1.68, -0.65], ["N", 0.79, 1.69, -0.65], ["N", -1.59, 0.0, -1.23], ["Y", -3.15, 0.0, 0.44], ["Y", 2.76, -1.63, 0.47], ["Y", 2.76, 1.63, 0.47], ["Al", -1.71, -1.71, -2.17], ["Al", -1.71, 1.71, -2.17], ["Al", -0.06, -3.35, -0.08], ["Al", -0.05, 3.35, -0.08], ["Al", -1.38, -1.71, 2.55], ["Al", 1.46, -1.64, -2.56], ["Al", 1.46, 1.64, -2.55], ["Al", -1.38, 1.71, 2.56], ["N", 3.13, 0.0, 1.77]], "+1": [["N", -0.32, 0.0, 1.93], ["N", 0.68, -1.73, -0.73], ["N", 0.69, 1.73, -0.73], ["N", -1.59, 0.0, -1.35], ["Y", -3.11, 0.0, 0.32], ["Y", 2.67, 1.61, 0.34], ["Y", 2.67, -1.61, 0.35], ["Al", 1.55, 0.0, 2.91], ["Al", -1.79, -1.69, -2.24], ["Al", -1.79, 1.69, -2.24], ["Al", -1.4, 1.71, 2.52], ["Al", -1.4, -1.71, 2.52], ["Al", -0.16, 3.35, -0.17], ["Al", -0.17, -3.35, -0.17], ["Al", 1.37, -1.66, -2.63], ["Al", 1.37, 1.66, -2.63]], "0": [["N", 0.52, -1.69, -0.83], ["N", 0.52, 1.69, -0.83], ["N", -0.64, 0.0, 1.85], ["Y", 2.56, 1.58, 0.34], ["Y", 2.56, -1.59, 0.34], ["Al", 1.32, 0.0, 2.76], ["Y", -3.26, 0.0, 0.16], ["N", -2.64, 0.0, -1.95], ["N", 2.86, -0.01, 1.74], ["Al", -0.44, 3.3, -0.33], ["Al", -1.68, 1.69, 2.35], ["Al", -1.68, -1.7, 2.35], ["Al", -0.44, -3.31, -0.33], ["Al", 1.1, 1.65, -2.75], ["Al", 1.1, -1.65, -2.75], ["Al", -2.22, 1.71, -2.5]], "-1": [["N", 0.48, -1.64, -0.95], ["N", -0.77, 0.1, 1.83], ["N", 0.5, 1.79, -0.9], ["Al", 1.21, 0.06, 2.59], ["Y", 2.48, -1.49, 0.28], ["Y", 2.49, 1.65, 0.25], ["Y", -3.22, 0.08, 0.08], ["Al", -1.75, -1.6, 2.28], ["Al", -0.49, -3.23, -0.43], ["N", 2.83, 0.08, 1.68], ["Al", -1.76, 1.77, 2.28], ["N", -2.68, 0.07, -2.06], ["Al", 1.03, -1.58, -2.84], ["Al", -0.48, 3.35, -0.43], ["Al", 1.02, 1.73, -2.79], ["N", -0.76, -3.19, 1.62]], "-2": [["N", 0.47, -1.73, -0.94], ["N", 0.47, 1.73, -0.94], ["N", -0.89, 0.0, 1.83], ["Al", 1.11, 0.0, 2.47], ["Y", 2.44, 1.55, 0.24], ["Y", 2.44, -1.57, 0.24], ["Y", -3.16, 0.0, 0.08], ["N", 2.82, -0.01, 1.68], ["Al", -1.81, 1.67, 2.25], ["Al", -1.81, -1.67, 2.25], ["Al", -0.53, 3.26, -0.46], ["Al", -0.53, -3.27, -0.46], ["Al", 0.98, -1.66, -2.81], ["Al", 0.98, 1.66, -2.81], ["N", -2.71, -0.01, -2.09], ["N", -0.8, 3.27, 1.61]]}}}, "notes": {"on all the methods": ["Charges from +4 to −4 were calculated, in a supercell of 72 atoms whose images lie 9.8 Å apart. There, at one mean-value k-point, away from Γ, VASP relaxed 239 defect structures with PBEsol, and then, with r²SCAN, the best at each charge that the defect held. A relaxation stops, often at its first step in the second functional, once it is predicted to gain under 4 meV more in the first or 8 meV in the second (16 after its first step), and that gain is counted. One that runs out of steps may have up to 50 meV left. The size correction (after Kumagai and Oba) uses a static permittivity of 9.7 to 11.6 by axis. Of the structures in PBEsol, 60 began from random distortions on the reported site, at charges of +4, +3, +2, +1, 0, −1 and −2. Where PBEsol left other forms near the best there, the lowest few were relaxed in r²SCAN too. Last, six in PBEsol began from the best structure of a nearby charge, which led to a lower state at a charge of 0. That stage, with its finds carried to nearby charges, lowered the first supercell's own state by 0.34 eV at +2 and 0.35 eV at 0. Each of three sites of Al had its own search through the charges. The numbers here are for the site Al1, on which the defect costs least in r²SCAN, to within 0.05 eV, at a charge of −1.", "The levels on the other sites are only for information, and are from r²SCAN's energies in the first supercell, counted from HSE06's valence-band top.", "Only the nearest neighbours are listed, so longer bonds may be left out.", "An element's sites are numbered in the order in which the structure lists them.", "Every value leaves out spin–orbit coupling, which in r²SCAN hardly changes the host's gap. It is strong in the 5d shell of Re, so any level or spin that involves that shell is less sure.", "The host was relaxed with its symmetry kept. On a coarser k-mesh that both codes took, VASP's gap with the supercell's PAW files differs from our DFT code's in HSE06 by −0.021 eV (−0.6%), and in DD-RSH-CAM by −0.032 eV (−0.8%).", "DD-RSH-CAM's share of exact exchange comes from the electronic permittivity in r²SCAN, and wasn't made self-consistent. Fitted to the screening in the random-phase approximation on r²SCAN's bands, its inverse range is 1.39 Å⁻¹.", "The search can still miss a lower structure. In 91 settled defects of a random sample, twelve further random starting structures at each charge that they held lowered the least energy at some Fermi level by over 0.1 eV in 11, in r²SCAN's first supercell. The median of those falls was 0.4 eV (17% of the gap), and the largest 1.9 eV. Counting unstable charges too, 27 of 424 states fell by over 0.1 eV. This record's values include no such further random structures.", "At a charge of +2 and 0, the search's last stage replaced its earlier state, for a gain of under 0.5 eV. That earlier state could still be the lower in a larger supercell or a hybrid.", "To scale any error here, 0.1 eV is 2.7% of this crystal's gap in HSE06. The tests and other runs of ours that the methods' notes cite mostly used earlier builds of the programs."], "on r²SCAN": ["Aligned by the mean electrostatic potential, HSE06's valence-band top lies 0.67 eV below r²SCAN's, and its conduction-band bottom 0.05 eV above r²SCAN's, whose gap is 2.99 eV with the supercell's settings. Unless it is said below, a deep level stays put while those edges move, so its depth changes by that edge's shift.", "With r²SCAN, VASP also relaxed the states that are stable or nearly so in a larger supercell, of 144 atoms whose images lie 12.4 Å apart, and corrected them likewise. That changed their energies by −0.13 eV at +4, −0.06 eV at +3, −0.04 eV at +2, 0.00 eV at +1, +0.25 eV at 0, +0.21 eV at −1 and +0.29 eV at −2. The results include those changes, while the structures and the relaxation that follows a capture are the first cell's. Any other charge takes the change of the nearest one that was repeated. Counting from the valence-band top, the first cell alone gave (+4/+3) at 0.72 eV; (+3/+2) at 1.13 eV; (+2/0) at 2.17 eV; (0/−1) at 2.90 eV; (−1/−2) at 3.44 eV. A still larger cell might move (+1/0) by up to as much again, either way.", "At a charge of +4, it has 4 N at 1.81 to 1.87 Å, where Al had 4 N at 1.91 to 2.06 Å, and one Al atom has moved 0.9 Å away from the defect's site. At a charge of +3, with one unpaired electron and 67% of the atoms' spin on one Re, it has 4 N at 1.83 to 1.95 Å, where Al had 4 N at 1.91 to 2.06 Å, and one Al atom has moved 0.9 Å away from the defect's site. At a charge of +2, with two unpaired electrons and 70% of the atoms' spin on one Re, it has 4 N at 1.85 to 2.01 Å, where Al had 4 N at 1.91 to 2.06 Å, and one Al atom has moved 0.9 Å away from the defect's site. At a charge of +1, with one unpaired electron and 78% of the atoms' spin on one Re, it has 4 N at 1.95 to 2.09 Å, where Al had 4 N at 1.91 to 2.06 Å. At a charge of 0, with two unpaired electrons and 77% of the atoms' spin on one Re, it has 3 N at 1.95 Å, where Al had 4 N at 1.91 to 2.06 Å (of which 1 N is now 3.28 Å away), and lies 0.5 Å off the site, and one N atom has moved 0.9 Å away from the defect's site.", "These energies put the crystal 276 meV per atom above its competing phases of other formulas, so it is taken as level with them, which narrows the chemical potentials' range or fixes them.", "At a charge of +1 the defect can capture a hole from the valence-band top, which frees 2.21 eV. The atoms then move, by 5.0 amu^½ Å in mass-weighted distance, and give 1.01 eV to phonons, so the emission peaks at 1.19 eV. Of that relaxation, 0.28 eV is the correction for the cell's size, mostly for the ions' polarisation beyond it. The motion and its forces are only those within the cell. Any error in HSE06's gap passes into these energies. So this capture's relaxation probably includes a step from one well to another, which one pair of parabolas doesn't describe, and no phonon energy, Huang–Rhys factor, barrier or width is given. This isn't the light of a transition within Re's own d or f shells, which wasn't calculated. The hole is taken from its band's edge, though by this method it first traps itself in this crystal, by perhaps 0.18 eV, which would lower the zero-phonon line by as much. In our tests of an earlier version of this method in GaN, emission peaks were 0.15 to 0.9 eV too low, or 4 to 26% of its gap.", "Where Re has a partly filled d or f shell, its levels are less sure, since r²SCAN misplaces such a shell. That near the conduction-band bottom, and at so high a charge, (−1/−2) may not lie in the gap at all, given the error of the correction for the cell's size.", "With the Fermi level at the valence-band top, the formation energy is 18.41 eV at a charge of −4. By these runs that charge is never stable, and in a larger cell the defect may not keep it.", "N₂ is taken as no richer than at 1000 K and 1 bar, and all else is at 0 K. With the Fermi level less than 0.89 eV above the valence-band top its energy is below zero, so it would form until it had pushed the Fermi level back. No growth is in equilibrium with so unstable a crystal. ", "The size correction reaches 3.0 eV in the first supercell, so the energy at a charge of +4 and +3 is less sure. The charge +1 is stable by only 0.11 eV, which is within this method's error, so it may not be stable at all. Its structure at a charge of −1 and −2 isn't described here, and may differ by bonds that are broken or made. HSE06 often makes so wide a gap too narrow, by a few tenths of an eV or, in the widest, by over 2 eV, so levels may lie further from one edge or both than is given, and one just inside the true gap may be missed. The edges' error also passes into the formation energies of charged states, and of those with a shallow or localised carrier.", "The chemical potentials rest on energies at 0 K in r²SCAN, by our DFT code, of the elements, the host and any competing phases, each relaxed within its symmetry and searched for lower magnetic states in small cells. Those phases were picked from lists of known and predicted crystals by earlier calculations and learned potentials' estimates, so one may have been missed. Unmeasured cells that seem to be only the host with a little of the guest weren't counted."], "on HSE06": ["Our DFT code then relaxed the perfect cell and 14 of the defect's structures in HSE06, on the same lattice. The perfect cell's atoms moved by up to 0.01 Å, which gained 0.02 eV, and the defect's structures were given the same moves beforehand. The valence-band top and the gap of 3.73 eV are HSE06's by our DFT code for the crystal's own cell, whose atoms were relaxed likewise, but on a k-mesh and with its symmetry kept. That widened the gap by 0.02 eV.", "At each structure's end our DFT code searched for a lower electronic state, with the net spin free. The atoms were held in that search, so it can miss a state that is lower only once they have moved. For the states that count it found none more than 0.03 eV lower.", "With r²SCAN, VASP also relaxed the states that are stable or nearly so in a larger supercell, of 144 atoms whose images lie 12.4 Å apart, and corrected them likewise. That changed their energies by −0.13 eV at +4, −0.06 eV at +3, −0.04 eV at +2, 0.00 eV at +1, +0.25 eV at 0, +0.21 eV at −1 and +0.29 eV at −2. HSE06 wasn't run in that cell, and its energies at those charges are given the same changes. A still larger cell might move a level by up to as much again, either way. Any other charge takes the change of the nearest one that was repeated.", "As the Fermi level rises through the gap, the defect's charge goes from +4 to +3, then +2, then +1, then 0, then −1, then −2. (+4/+3) lies 0.72 eV above the valence-band top and 3.01 eV below the conduction-band bottom. (+3/+2) lies 1.12 eV above the valence-band top and 2.61 eV below the conduction-band bottom. (+2/+1) lies 2.23 eV above the valence-band top and 1.50 eV below the conduction-band bottom. (+1/0) lies 2.40 eV above the valence-band top and 1.33 eV below the conduction-band bottom. (0/−1) lies 2.78 eV above the valence-band top and 0.95 eV below the conduction-band bottom. (−1/−2) lies 3.56 eV above the valence-band top and 0.17 eV below the conduction-band bottom.", "Counting from the valence-band top, the study from r²SCAN's energies, in HSE06's gap of 3.71 eV on r²SCAN's structure, has (+4/+3) at 0.78 eV; (+3/+2) at 1.15 eV; (+2/+1) at 2.21 eV; (+1/0) at 2.42 eV; (0/−1) at 2.85 eV; (−1/−2) at 3.52 eV.", "At a charge of +4, it has 4 N at 1.79 to 1.85 Å, where Al had 4 N at 1.91 to 2.07 Å, and one Al atom has moved 0.9 Å away from the defect's site. At a charge of +3, with one unpaired electron and 60% of the atoms' spin on one Re, it has 4 N at 1.81 to 1.93 Å, where Al had 4 N at 1.91 to 2.07 Å, and one Al atom has moved 0.9 Å away from the defect's site. At a charge of +2, with two unpaired electrons and 59% of the atoms' spin on one Re, it has 4 N at 1.83 to 1.99 Å, where Al had 4 N at 1.91 to 2.07 Å, and one Al atom has moved 0.9 Å away from the defect's site. At a charge of +1, with one unpaired electron and 67% of the atoms' spin on one Re, it has 4 N at 1.93 to 2.06 Å, where Al had 4 N at 1.91 to 2.07 Å. At a charge of 0, with two unpaired electrons and 66% of the atoms' spin on one Re, it has 3 N at 1.92 Å, where Al had 4 N at 1.91 to 2.07 Å (of which 1 N is now 3.29 Å away), and lies 0.5 Å off the site, and one N atom has moved 0.9 Å away from the defect's site.", "The defect's own relaxation in HSE06 gained 0.07 eV at +4, 0.07 eV at +3, 0.05 eV at +2, 0.04 eV at +1, 0.04 eV at 0, 0.08 eV at −1, 0.01 eV at −2, 0.02 eV at −3 and 0.02 eV at −4.", "At a charge of +1 the defect can capture a hole from the valence-band top, which frees 2.23 eV. The atoms then move, by 5.2 amu^½ Å in mass-weighted distance, and give 1.13 eV to phonons, so the emission peaks at 1.10 eV. Of that relaxation, 0.29 eV is the correction for the cell's size, mostly for the ions' polarisation beyond it. The motion and its forces are only those within the cell. Any error in HSE06's gap passes into these energies. So this capture's relaxation probably includes a step from one well to another, which one pair of parabolas doesn't describe, and no phonon energy, Huang–Rhys factor, barrier or width is given. This isn't the light of a transition within Re's own d or f shells, which wasn't calculated. This hybrid's light, as it's calculated here, wasn't checked against measurement.", "Where Re has a partly filled d or f shell, its levels are less sure, since its starting structures and spins come from semilocal functionals, and a hybrid too can misplace such a shell. That near the conduction-band bottom, and at so high a charge, (−1/−2) may not lie in the gap at all, given the error of the correction for the cell's size.", "The charge +1 is stable by only 0.08 eV, which is within this method's error, so it may not be stable at all. HSE06 often makes so wide a gap too narrow, by a few tenths of an eV or, in the widest, by over 2 eV, so levels may lie further from one edge or both than is given, and one just inside the true gap may be missed."], "on DD-RSH-CAM": ["Our DFT code then relaxed the perfect cell and 15 of the defect's structures in DD-RSH-CAM, on the same lattice. The perfect cell's atoms moved by up to 0.01 Å, which gained 0.03 eV, and the defect's structures were given the same moves beforehand. The valence-band top and the gap of 4.26 eV are DD-RSH-CAM's by our DFT code for the crystal's own cell, whose atoms were relaxed likewise, but on a k-mesh and with its symmetry kept. That widened the gap by 0.04 eV. DD-RSH-CAM's share of exact exchange falls from 100% at short range to 20% at long range, which is the inverse of the crystal's electronic permittivity, and is half way between at 0.3 Å.", "At each structure's end our DFT code searched for a lower electronic state, with the net spin free. The atoms were held in that search, so it can miss a state that is lower only once they have moved. For the states that count it found none more than 0.03 eV lower.", "With r²SCAN, VASP also relaxed the states that are stable or nearly so in a larger supercell, of 144 atoms whose images lie 12.4 Å apart, and corrected them likewise. That changed their energies by −0.13 eV at +4, −0.06 eV at +3, −0.04 eV at +2, 0.00 eV at +1, +0.25 eV at 0, +0.21 eV at −1 and +0.29 eV at −2. DD-RSH-CAM wasn't run in that cell, and its energies at those charges are given the same changes. A still larger cell might move a level by up to as much again, either way. Any other charge takes the change of the nearest one that was repeated.", "As the Fermi level rises through the gap, the defect's charge goes from +4 to +3, then +2, then 0, then −1, then −2. (+4/+3) lies 1.05 eV above the valence-band top and 3.21 eV below the conduction-band bottom. (+3/+2) lies 1.48 eV above the valence-band top and 2.78 eV below the conduction-band bottom. (+2/0) lies 2.78 eV above the valence-band top and 1.48 eV below the conduction-band bottom. It takes more than one electron at once, but there the charge +1 lies 0.01 eV higher, so near that a negative U isn't shown. (0/−1) lies 3.28 eV above the valence-band top and 0.98 eV below the conduction-band bottom. (−1/−2) lies 4.10 eV above the valence-band top and 0.16 eV below the conduction-band bottom.", "Counting from the valence-band top, the study from r²SCAN's energies, in HSE06's gap of 3.7 eV, has (+4/+3) at 0.78 eV; (+3/+2) at 1.15 eV; (+2/+1) at 2.21 eV; (+1/0) at 2.42 eV; (0/−1) at 2.85 eV; (−1/−2) at 3.52 eV. That puts (+4/+3) 2.93 eV, (+3/+2) 2.56 eV, (+2/+1) 1.50 eV, (+1/0) 1.29 eV, (0/−1) 0.86 eV and (−1/−2) 0.19 eV below HSE06's conduction-band bottom.", "At a charge of +4, it has 4 N at 1.78 to 1.84 Å, where Al had 4 N at 1.91 to 2.07 Å, and one Al atom has moved 0.9 Å away from the defect's site. At a charge of +3, with one unpaired electron and 63% of the atoms' spin on one Re, it has 4 N at 1.80 to 1.91 Å, where Al had 4 N at 1.91 to 2.07 Å, and one Al atom has moved 0.9 Å away from the defect's site. At a charge of +2, with two unpaired electrons and 63% of the atoms' spin on one Re, it has 4 N at 1.83 to 1.97 Å, where Al had 4 N at 1.91 to 2.07 Å, and one Al atom has moved 0.9 Å away from the defect's site. At a charge of 0, with two unpaired electrons and 69% of the atoms' spin on one Re, it has 3 N at 1.92 Å, where Al had 4 N at 1.91 to 2.07 Å (of which 1 N is now 3.30 Å away), and lies 0.5 Å off the site, and one N atom has moved 0.9 Å away from the defect's site. At a charge of −1, with one unpaired electron and 72% of the atoms' spin on one Re, it has 3 N at 1.91 to 2.04 Å, where Al had 4 N at 1.91 to 2.07 Å (of which 1 N is now 3.38 Å away), and lies 0.6 Å off the site, and one N atom has moved 0.9 Å away from the defect's site.", "The defect's own relaxation in DD-RSH-CAM gained 0.12 eV at +4, 0.12 eV at +3, 0.08 eV at +2, 0.05 eV at +1, 0.06 eV at 0, 0.12 eV at −1, 0.02 eV at −2, 0.04 eV at −3 and 0.03 eV at −4.", "The following capture's numbers are only for information, and aren't settled, since one of its two states isn't counted as stable. At a charge of 0 the defect can capture a hole from the valence-band top, which frees 2.77 eV. The atoms then move, by 7.3 amu^½ Å in mass-weighted distance, and give 1.32 eV to phonons, so the emission peaks at 1.45 eV. Of that relaxation, 0.28 eV is the correction for the cell's size, mostly for the ions' polarisation beyond it. The motion and its forces are only those within the cell. Any error in DD-RSH-CAM's gap passes into these energies. So this capture's relaxation probably includes a step from one well to another, which one pair of parabolas doesn't describe, and no phonon energy, Huang–Rhys factor, barrier or width is given. This capture is at the level (+1/0), 2.77 eV above the valence-band top and 1.49 eV below the conduction-band bottom. That isn't among the levels above, since the state at a charge of +1 misses being stable by 0.01 eV where it comes nearest. In that state, with one unpaired electron and 72% of the atoms' spin on one Re, it has 4 N at 1.94 to 2.05 Å, where Al had 4 N at 1.91 to 2.07 Å.", "Where Re has a partly filled d or f shell, its levels are less sure, since its starting structures and spins come from semilocal functionals, and a hybrid too can misplace such a shell. That near the conduction-band bottom, and at so high a charge, (−1/−2) may not lie in the gap at all, given the error of the correction for the cell's size."]}, "run_times": ["HSE06 single point, with a search for lower states, in our DFT code, 2 runs (72 atoms): 175 to 266 s each on 8 vCPUs (AMD EPYC).", "HSE06 relaxation, with a search for lower states, in our DFT code, 15 runs (72 atoms): 117 to 6,202 s each on 8 vCPUs (AMD EPYC, Intel Xeon).", "HSE06 band edges of the host in our DFT code (8 atoms): 15 s on 16 vCPUs (AMD EPYC).", "HSE06 relaxation of the host's own cell in our DFT code (8 atoms): 34 s on 8 vCPUs (AMD EPYC).", "HSE06 band edges of the host in our DFT code (8 atoms): 35 s on 8 vCPUs (Intel Xeon).", "DD-RSH-CAM single point, with a search for lower states, in our DFT code, 2 runs (72 atoms): 261 to 924 s each on 8 vCPUs (AMD EPYC).", "DD-RSH-CAM relaxation, with a search for lower states, in our DFT code, 16 runs (72 atoms): 179 to 11,901 s each on 8 vCPUs (AMD EPYC, Intel Xeon).", "DD-RSH-CAM band edges of the host in our DFT code (8 atoms): 25 s on 16 vCPUs (AMD EPYC).", "DD-RSH-CAM relaxation of the host's own cell in our DFT code (8 atoms): 42 s on 8 vCPUs (AMD EPYC).", "DD-RSH-CAM band edges of the host in our DFT code (8 atoms): 39 s on 8 vCPUs (AMD EPYC).", "HSE06 single point of a reference in our DFT code, 2 runs (1 to 2 atoms): 12 to 39 s each on 8 vCPUs (AMD EPYC).", "r²SCAN single point, with a search for lower states, in our DFT code, 8 runs (72 atoms): 29 to 179 s each on 8 vCPUs (AMD EPYC, Intel Xeon).", "r²SCAN single point of a reference in our DFT code, 2 runs (1 to 2 atoms): 3 to 7 s each on 8 vCPUs (AMD EPYC).", "G₀W₀ of the host in our DFT code (8 atoms): 34 s on 16 vCPUs (Intel Xeon).", "G₀W₀ of a doped supercell in our DFT code, 2 runs (72 atoms): 35 to 41 s each on 16 vCPUs (AMD EPYC)."]}